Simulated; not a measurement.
{"formula": "Mg2Al5", "space_group": "C2/c", "property": "optical response and colour of a metal", "method": {"name": "r²SCAN", "program": "dft", "known_error": "In our tests on 21 metals, its reflectance near 633 nm missed the measured one by 4 percentage points in the median, but by 19 to 28 in copper, TiN and AuAl₂, and in an earlier test by 38 in VN."}, "notes": ["The spectrum is that of independent particles, without local fields or spin–orbit coupling. The free electrons' damping isn't calculated, but taken as 0.1 eV. The transitions between bands are smeared by 0.1 eV, and their lifetimes, which would smooth peaks and dips, are left out.", "A reflectance is a flat surface's at normal incidence, and the colour is that of its mirror reflection in daylight. They and ε are means over polarisations. The film is free-standing and has that mean ε, and the sunlight is AM1.5G. The sphere is far smaller than the wavelength, and a value for a range is a mean over photon energy.", "The lowest plasmon is taken as the first energy at which ε₁ rises through zero with an ε₂ under 2, or under 5 if that zero is sharp. The strongest peak of energy loss can lie far higher. Over 8 eV ε₁ often grazes zero, so the plasmon can be many eV wide, and another zero could have counted. Its energy hasn't been tested against measurement."], "caution": "The crystal's structure or ground state is in some doubt; see the notes after the results.", "structure": {"cell": {"a": 12.991, "b": 5.038, "c": 7.523, "beta": 92.97}, "sites": [["Mg", "8f", 0.0735, 0.1655, 0.1062], ["Al", "4e", 0, 0.6584, 0.25], ["Al", "8f", 0.1484, 0.3401, 0.4633], ["Al", "8f", 0.2142, 0.1725, 0.8195]], "relaxed_in": "r²SCAN", "starting_structure": "a calculated one from the Alexandria database"}, "values": {"unscreened_plasma_energy_of_free_electrons_eV": 8.32, "least_unscreened_plasma_energy_over_polarisations_eV": 7.68, "polarisation_of_plasmon_and_onset": "in the direction in which the crystal conducts best", "lowest_plasmon_eV": 14.48, "interband_onset_eV": null, "reflectance_percent": {"450 nm": 91, "550 nm": 91, "633 nm": 90, "650 nm": 90}, "permittivity_at_633_nm": {"ε1": -50, "ε2": 19}, "interband_ε2": {"0.5 eV": 215, "0.75 eV": 120, "1 eV": 78, "1.25 eV": 60, "1.5 eV": 40, "2 eV": 17, "3 eV": 5.0, "5 eV": 1.1}, "plasmonic_quality_−ε1/ε2_at_633_nm": 2.5, "colour_CIELAB": {"L*": 96, "a*": 0, "b*": 0, "C*": 0}, "sunlight_absorbed_by_an_opaque_piece_percent": 9, "daylight_through_a_10_nm_film_percent": 11, "width_of_hyperbolic_range_eV": 0.0, "absorption_of_a_small_sphere_in_water_um2_per_um3": {"400 to 700 nm": 2.8, "700 to 1350 nm": 0.83}, "mean_interband_ε2_from_800_to_2500_nm": 91}, "ground_state": {"method": "r²SCAN", "program": "dft", "energy_above_hull_meV_per_atom": 59, "magnetic_order": "none"}, "notes_on_the_results": {"notes": ["The free electrons' plasma energy is 8.32 eV (8.8 at 44° from c, 8.4 at 41° from a and 7.7 along b). The plasmon is given for light polarised in the direction in which the crystal conducts best. With the transitions between bands, the lowest plasmon lies at 14.48 eV, where that polarisation's ε₁ rises through zero and ε₂, with the free electrons' part, is 0.05.", "For light polarised in the direction in which the crystal conducts best, the ε₂ of the transitions between bands is already over 1 at 0.3 eV, the lowest energy that is looked at, so no onset is given. A clear window, in which it stays under 1 just above the plasmon, is looked for only where the plasmon lies under 5 eV.", "The absorption of a small sphere of it in water has no strong, clear peak between 0.5 and 5 eV, but rises to 36 μm² per μm³ by 5 eV. The sphere's plasmon needs ε₁ near −3.5 and a small ε₂.", "The remaining notes are on the crystal's structure and ground state.", "Learned potentials relaxed some other structures of this formula and put them higher, and DFT didn't calculate them, so one may still be lower."]}, "run_times": {"this_property": ["r²SCAN single point with independent-particle optics (14 atoms, 288 k-points, 144-point k-mesh for the optics, 111 bands, k·p interpolation between the k-points): 51 s on 16 vCPUs (AMD EPYC)."]}}